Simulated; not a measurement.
{"formula": "Ni2PdF8", "space_group": "C2/m", "property": "relaxed structure and formation energy", "method": {"name": "r²SCAN+U (U = 2.4 eV on Ni)", "program": "dft", "known_error": "On oxides and halides with a U in our tests, it missed measured formation enthalpies by 0.03 eV per atom and volumes by 1% on average. Its competing phases and elements may have used one too. Put on one zero, their energies agreed within 0.13 meV per atom in nine of ten, but about one magnetic run in fifty ended in another state."}, "notes": ["A learned potential took the relaxation's first steps, and DFT finished it. No distortion of lower symmetry was looked for, except any that an order of spins or orbitals brings, so the crystal may be unstable against one.", "The hull is built from a list of measured and predicted phases of these elements, in the same method. Most of those were relaxed by a learned potential and then loosely by DFT, which in a few left the potential's cell as it was.", "The energies of the metals with a U, and of O₂, F₂ and Cl₂, each have a shift that is fitted to measured formation enthalpies.", "In our tests on fluorides of Cr and Co, the method favoured the metal's higher valence by about 0.2 eV per metal atom, which bears on the energy above the hull.", "A label such as F1 counts that element's sites, in the structure's order.", "The formation energy is relative to Ni's fitted energy, fcc Pd (ferromagnetic in r²SCAN, unlike the real metal; the moments lower that metal by about 10 meV per Pd atom) and F₂'s fitted energy.", "Our list of phases has no other structure of this formula, so none was compared.", "Its gap is called direct or indirect in the zone of the magnetic cell, which is twice as large as the crystal's primitive cell and folds its bands.", "In our tests on five chlorides and bromides, the gap in r²SCAN with a U was up to 1.5 eV too narrow. We have tested no fluoride, whose gap may be several eV too narrow.", "r²SCAN+U can choose the wrong magnetic order, or give one to a crystal that really has none."], "values": {"formation_energy_eV_per_atom": -1.871, "energy_above_hull_meV_per_atom": 69, "band_gap_eV": 1.98, "gap_is_direct": false, "least_direct_gap_eV": 2.08, "density_g_per_cm3": 4.9, "volume_Å3_per_atom": 11.58, "magnetic_order": "antiferromagnetic", "kind_of_order_is_decided_in_this_method": true, "net_moment_μB_per_formula_unit": 0.0, "dimensions_of_bonding": 3, "is_polar": false, "nearest_neighbours_Å": {"Pd–F": 1.92, "Ni–F": 1.95}, "neighbours": {"Ni": "6 F at 1.95 to 2.11 Å [NiF₆ octahedron, angles 83 to 103°]", "Pd": "6 F (2 at 1.92 and 4 at 1.93 Å) [PdF₆ octahedron, angles 84 to 96°]", "F1": "1 Pd at 1.92 Å and 1 Ni at 1.95 Å (Pd–F–Ni 137°)", "F2": "3 Ni (1 at 1.97, 1 at 2.06 and 1 at 2.11 Å)", "F3": "1 Pd at 1.93 Å and 1 Ni at 1.99 Å (Pd–F–Ni 137°)"}, "shortest_distances_of_other_pairs_Å": {"Ni–Ni": 2.93, "Ni–Pd": 3.6}, "lowest_mixture_of_other_formulas": [{"formula": "NiPdF6", "space_group": "R-3", "share_of_atoms": 0.727, "formation_energy_eV_per_atom": -1.802, "structure_is_by_analogy": true}, {"formula": "NiF2", "space_group": "P4_2/mnm", "share_of_atoms": 0.273, "formation_energy_eV_per_atom": -2.309, "structure_is_from": "the Materials Project"}], "energy_above_that_mixture_meV_per_atom": 69}, "structure": {"cell": {"a": 9.162, "b": 6.687, "c": 4.16, "beta": 91.95}, "sites": [["Ni", "4i", 0.3825, 0, 0.2304], ["Pd", "2a", 0, 0, 0], ["F", "4i", 0.1711, 0, 0.2784], ["F", "4i", 0.402, 0, 0.7376], ["F", "8j", 0.1042, 0.2025, 0.7701]], "relaxed_in": "r²SCAN+U (U = 2.4 eV on Ni)", "before_relaxation": {"source": "a calculated one from the Alexandria database", "space_group": "C2/m", "cell": {"a": 9.306, "b": 6.78, "c": 4.222, "beta": 92.4}, "sites": [["Ni", "4i", 0.3826, 0, 0.2274], ["Pd", "2a", 0, 0, 0], ["F", "4i", 0.1724, 0, 0.2797], ["F", "4i", 0.4035, 0, 0.7368], ["F", "8j", 0.1046, 0.2023, 0.7699]]}}, "notes_on_the_results": {"notes": ["Through its 6 F, Ni shares edges with 2 Ni, and corners with 2 Ni (Ni–F–Ni 170°) and 3 Pd. Through its 6 F, Pd shares corners with 6 Ni.", "The relaxed crystal is itself among the listed phases, one from Alexandria.", "Occupations of the d shells' natural orbitals, out of 1 for each spin, with U = 2.4 eV on Ni: Ni, majority 1.00 × 3, 0.99, 0.98 and minority 1.00 × 2, 0.99, 0.11, 0.09."]}, "run_times": {"relaxation_and_ground_state": ["The learned potential PET-OMat, first guess at the structure, which DFT may not use (11 atoms): 11 s on 4 vCPUs (AMD EPYC).", "r²SCAN+U single point, 11 runs: from 8 s (11 atoms, 80 k-points, light settings) to 26 s (22 atoms, 40 k-points, spin-polarised, light settings) on 4 vCPUs (AMD EPYC), summing to 2.9 min.", "r²SCAN+U single point, 8 runs (spin-polarised): from 8 s (22 atoms, 48 k-points, light settings) to 16 s (22 atoms, 144 k-points) on 16 vCPUs (AMD EPYC), summing to 95 s.", "r²SCAN+U relaxation (11 atoms, 80 k-points, spin-polarised, 6 steps): 10 s on 16 vCPUs (AMD EPYC).", "r²SCAN+U single point with band energies, 3 runs (22 atoms, 144 k-points, spin-polarised): from 23 s (bands at 15 k-points) to 32 s (bands at 87 k-points) on 16 vCPUs (AMD EPYC), summing to 81 s.", "Together these used 62 vCPU-minutes."]}}